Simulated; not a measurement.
{"formula": "Co2NiAl3", "space_group": "P4/mmm", "property": "optical response and colour of a metal", "method": {"name": "r²SCAN", "program": "dft", "known_error": "In our tests on 21 metals, its reflectance near 633 nm missed the measured one by 4 percentage points in the median, but by 19 to 28 in copper, TiN and AuAl₂, and in an earlier test by 38 in VN."}, "notes": ["The spectrum is that of independent particles, without local fields or spin–orbit coupling. The free electrons' damping isn't calculated, but taken as 0.1 eV. The transitions between bands are smeared by 0.1 eV, and their lifetimes, which would smooth peaks and dips, are left out.", "A reflectance is a flat surface's at normal incidence, and the colour is that of its mirror reflection in daylight. They and ε are means over polarisations. The film is free-standing and has that mean ε, and the sunlight is AM1.5G. The sphere is far smaller than the wavelength, and a value for a range is a mean over photon energy.", "These are the figures of the magnetic order that is given, and can change much with that order. The plasma energy and colour can be far off if the moments are false. Its magnetic order, with its orbitals, has less symmetry than the structure, and so adds to any difference between polarisations. Domains, or warmth, would average that part out.", "The lowest plasmon is taken as the first energy at which ε₁ rises through zero with an ε₂ under 2, or under 5 if that zero is sharp. The strongest peak of energy loss can lie far higher. Over 8 eV ε₁ often grazes zero, so the plasmon can be many eV wide, and another zero could have counted. Its energy hasn't been tested against measurement.", "The remaining notes are on the crystal's structure and ground state.", "r²SCAN puts the magnetic metals Cr, Fe and Co too low in energy beside many of their compounds, so one that has been made can seem unstable, most of all where that element is among its competing phases.", "r²SCAN can give a metal moments that are too large, or that the real one lacks, and can choose the wrong order."], "caution": "The crystal's structure or ground state is in some doubt; see the notes after the results.", "structure": {"cell": {"a": 2.853, "c": 8.516}, "sites": [["Co", "2g", 0, 0, 0.3322], ["Ni", "1a", 0, 0, 0], ["Al", "1d", 0.5, 0.5, 0.5], ["Al", "2h", 0.5, 0.5, 0.1695]], "relaxed_in": "r²SCAN", "starting_structure": "a calculated one from the Alexandria database"}, "values": {"unscreened_plasma_energy_of_free_electrons_eV": 4.58, "polarisation_of_plasmon_and_onset": "across c", "lowest_plasmon_eV": 19.05, "interband_onset_eV": null, "reflectance_percent": {"450 nm": 40, "550 nm": 44, "633 nm": 46, "650 nm": 46}, "permittivity_at_633_nm": {"ε1": 0.89, "ε2": 14}, "interband_ε2": {"0.5 eV": 61, "0.75 eV": 26, "1 eV": 20, "1.25 eV": 15, "1.5 eV": 13, "2 eV": 13, "3 eV": 9.0, "5 eV": 10}, "colour_CIELAB": {"L*": 72, "a*": 1, "b*": 5, "C*": 5}, "sunlight_absorbed_by_an_opaque_piece_percent": 45, "daylight_through_a_10_nm_film_percent": 35, "width_of_hyperbolic_range_eV": null, "absorption_of_a_small_sphere_in_water_um2_per_um3": {"400 to 700 nm": 20, "700 to 1350 nm": 8.5}, "mean_interband_ε2_from_800_to_2500_nm": 23}, "ground_state": {"method": "r²SCAN", "program": "dft", "energy_above_hull_meV_per_atom": 5, "magnetic_order": "antiferromagnetic"}, "notes_on_the_results": {"notes": ["The plasmon is given for light polarised across c, where the crystal conducts best. That polarisation's ε₁ first rises through zero at 1.84 eV, but with an ε₂ of 12 that is too damped to count as a plasmon. The lowest zero that is sharp, or has little loss, is the plasmon at 19.05 eV.", "Up to 8 eV, the mean ε₂ of the transitions between bands has a local peak of 11 at 6.5 eV. For light polarised across c, the ε₂ of the transitions between bands is already over 1 at 0.3 eV, the lowest energy that is looked at, so no onset is given. A clear window, in which it stays under 1 just above the plasmon, is looked for only where the plasmon lies under 5 eV.", "At 633 nm, by axis, ε is 0.57 + 13i across c and 1.5 + 15i along c. Depending on the polarisation, it reflects 45% across c and 48% along c, a contrast of 3 points.", "Between 0.5 and 5 eV, a small sphere of it in water absorbs with its most prominent peak at 3.68 eV, where its cross-section for each volume is 33 μm² per μm³ and ε is 2.1 + 6.9i for the polarisation that absorbs most. The sphere's plasmon needs ε₁ near −3.5 and a small ε₂.", "From 1.61 eV to 2.27 eV, ε₁ is negative for one polarisation and positive for another, and that is the widest of several such stretches. But to count as hyperbolic it has to be larger in size than ε₂ in both, and no such range is 0.05 eV wide. Within that stretch it comes nearest at 1.83 eV, where ε is −0.15 + 12i across c and 2.4 + 14i along c.", "The order of its spins splits polarisations that the structure makes alike, so its contrast between polarisations and any hyperbolic range may owe something to that order, and aren't given as values.", "The remaining notes are on the crystal's structure and ground state.", "In its magnetic order, a distortion strains the crystal by up to 1.3%, which is averaged out in the structure that is given."]}, "run_times": {"this_property": ["r²SCAN single point with independent-particle optics (12 atoms, 576 k-points, 140 bands, k·p interpolation between the k-points, spin-polarised): 1.7 min on 16 vCPUs (AMD EPYC)."]}}